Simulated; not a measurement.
{"series": "dissociative adsorption, as the reaction changes (crystal: Si; face: (001)-2×1; cover of the other sites: none; a guest atom: with one P atom in the nearest like top site that isn't bonded to the site; at the two atoms of one dimer (bare Si and bare Si))", "what_changes": "the reaction", "about": "These values are gathered from the members' own records, and the series may have further members that aren't given here. A pair of members is compared in the methods that have both. The methods disagree on it if two put it in opposite orders, each by more than any stated margin, and it's otherwise too close to tell if one is within that margin. Signs are counted likewise. A percentage is null where the mean size is within the margin. Agreement between methods doesn't show that they're right.", "quantities": [{"quantity": "the barrier from the lowest earlier minimum on the surface to the saddle, in eV", "methods_and_checks": ["Plane-wave PAW DFT on slabs in the DFT code, with no zero-point terms. A learned potential proposed the structures, r²SCAN+rVV10 converged them, and any other method is a single point on those. This sort of step missed our check against measurements. Against 3 measured activation energies of hydrides' and HCl's sticking on Si(001) and Ge(001), with zero-point terms added and the lowest of our mechanisms for each, r²SCAN+rVV10 was off by 0.33 eV on average (98% of their mean size), and too low in each. On the same structures the error was 0.26 eV (77%) in HSE06-D3(BJ), 0.21 eV (62%) in rev-vdW-DF2, 0.19 eV (57%) in RPBE. An apparent activation energy of sticking is only a rough measure of the saddle's energy from the gas. RPBE has no dispersion term, so can put a state that dispersion binds, as it does a large adsorbed molecule, far too high. The methods' agreement is therefore also counted without it."], "members": [{"member": "AsH₃(g) → AsH₂* + H*", "note": "Its own record lists a doubt.", "r²SCAN+rVV10": 0.64, "HSE06-D3(BJ)": 0.69, "rev-vdW-DF2": 0.6, "RPBE": 0.57}, {"member": "BH₃(g) → BH₂* + H*", "note": "Its own record lists a doubt. In its lowest product a fragment is also bonded to a further atom of the surface, and other members may have missed such a form.", "r²SCAN+rVV10": 0.07, "HSE06-D3(BJ)": 0.07, "rev-vdW-DF2": 0.06, "RPBE": 0.06}, {"member": "GeH₄(g) → GeH₃* + H*", "r²SCAN+rVV10": 0.32, "HSE06-D3(BJ)": 0.31, "rev-vdW-DF2": 0.35, "RPBE": 0.35}, {"member": "PH₃(g) → PH₂* + H*", "note": "Its own record lists a doubt.", "r²SCAN+rVV10": 0.76, "HSE06-D3(BJ)": 0.82, "rev-vdW-DF2": 0.73, "RPBE": 0.69}, {"member": "SiH₂Cl₂(g) → SiHCl₂* + H*", "note": "Its own record lists a doubt.", "r²SCAN+rVV10": 0.24, "HSE06-D3(BJ)": 0.27, "rev-vdW-DF2": 0.34, "RPBE": 0.18}, {"member": "SiH₃CH₃(g) → SiH₂CH₃* + H*", "r²SCAN+rVV10": 0.33, "HSE06-D3(BJ)": 0.36, "rev-vdW-DF2": 0.39, "RPBE": 0.23}, {"member": "SiH₄(g) → SiH₃* + H*", "r²SCAN+rVV10": 0.22, "HSE06-D3(BJ)": 0.23, "rev-vdW-DF2": 0.3, "RPBE": 0.28}, {"member": "Si₂H₆(g) → Si₂H₅* + H*", "r²SCAN+rVV10": 0.23, "HSE06-D3(BJ)": 0.26, "rev-vdW-DF2": 0.31, "RPBE": 0.2}], "agreement": {"margin": 0.03, "all methods but RPBE": {"on_each_member's_sign": {"agree": 8, "disagree": 0}, "on_each_pair's_order": {"agree": 23, "disagree": 0, "too_close_to_tell": 5}}, "all methods": {"on_each_member's_sign": {"agree": 8, "disagree": 0}, "on_each_pair's_order": {"agree": 21, "disagree": 3, "too_close_to_tell": 4}}, "HSE06-D3(BJ) against r²SCAN+rVV10": {"on_each_member's_sign": {"agree": 8, "disagree": 0}, "on_each_pair's_order": {"agree": 24, "disagree": 0, "too_close_to_tell": 4}, "mean_difference": 0.025, "mean_absolute_difference_as_percent_of_the_mean_size": 7.8, "mean_absolute_difference_in_changes_between_members_as_percent_of_their_mean_size": 10.9}, "rev-vdW-DF2 against r²SCAN+rVV10": {"on_each_member's_sign": {"agree": 8, "disagree": 0}, "on_each_pair's_order": {"agree": 23, "disagree": 0, "too_close_to_tell": 5}, "mean_difference": 0.0337, "mean_absolute_difference_as_percent_of_the_mean_size": 15.3, "mean_absolute_difference_in_changes_between_members_as_percent_of_their_mean_size": 25.0}, "RPBE against r²SCAN+rVV10": {"on_each_member's_sign": {"agree": 8, "disagree": 0}, "on_each_pair's_order": {"agree": 22, "disagree": 1, "too_close_to_tell": 5}, "mean_difference": -0.0313, "mean_absolute_difference_as_percent_of_the_mean_size": 15.3, "mean_absolute_difference_in_changes_between_members_as_percent_of_their_mean_size": 25.0}}}, {"quantity": "the largest rise on the whole way from the reactants to the products, any desorption included, in eV", "methods_and_checks": ["Plane-wave PAW DFT on slabs in the DFT code, with no zero-point terms. A learned potential proposed the structures, r²SCAN+rVV10 converged them, and any other method is a single point on those. This sort of step missed our check against measurements. Against 3 measured activation energies of hydrides' and HCl's sticking on Si(001) and Ge(001), with zero-point terms added and the lowest of our mechanisms for each, r²SCAN+rVV10 was off by 0.33 eV on average (98% of their mean size), and too low in each. On the same structures the error was 0.26 eV (77%) in HSE06-D3(BJ), 0.21 eV (62%) in rev-vdW-DF2, 0.19 eV (57%) in RPBE. An apparent activation energy of sticking is only a rough measure of the saddle's energy from the gas. RPBE has no dispersion term, so can put a state that dispersion binds, as it does a large adsorbed molecule, far too high. The methods' agreement is therefore also counted without it."], "members": [{"member": "AsH₃(g) → AsH₂* + H*", "note": "Its own record lists a doubt.", "r²SCAN+rVV10": 0.64, "HSE06-D3(BJ)": 0.69, "rev-vdW-DF2": 0.6, "RPBE": 0.57}, {"member": "BH₃(g) → BH₂* + H*", "note": "Its own record lists a doubt. In its lowest product a fragment is also bonded to a further atom of the surface, and other members may have missed such a form.", "r²SCAN+rVV10": 0.07, "HSE06-D3(BJ)": 0.07, "rev-vdW-DF2": 0.06, "RPBE": 0.06}, {"member": "GeH₄(g) → GeH₃* + H*", "r²SCAN+rVV10": 0.32, "HSE06-D3(BJ)": 0.31, "rev-vdW-DF2": 0.35, "RPBE": 0.35}, {"member": "PH₃(g) → PH₂* + H*", "note": "Its own record lists a doubt.", "r²SCAN+rVV10": 0.76, "HSE06-D3(BJ)": 0.82, "rev-vdW-DF2": 0.73, "RPBE": 0.69}, {"member": "SiH₂Cl₂(g) → SiHCl₂* + H*", "note": "Its own record lists a doubt.", "r²SCAN+rVV10": 0.24, "HSE06-D3(BJ)": 0.27, "rev-vdW-DF2": 0.34, "RPBE": 0.39}, {"member": "SiH₃CH₃(g) → SiH₂CH₃* + H*", "r²SCAN+rVV10": 0.33, "HSE06-D3(BJ)": 0.36, "rev-vdW-DF2": 0.39, "RPBE": 0.29}, {"member": "SiH₄(g) → SiH₃* + H*", "r²SCAN+rVV10": 0.22, "HSE06-D3(BJ)": 0.23, "rev-vdW-DF2": 0.3, "RPBE": 0.32}, {"member": "Si₂H₆(g) → Si₂H₅* + H*", "r²SCAN+rVV10": 0.23, "HSE06-D3(BJ)": 0.26, "rev-vdW-DF2": 0.31, "RPBE": 0.32}], "agreement": {"margin": 0.03, "all methods but RPBE": {"on_each_member's_sign": {"agree": 8, "disagree": 0}, "on_each_pair's_order": {"agree": 23, "disagree": 0, "too_close_to_tell": 5}}, "all methods": {"on_each_member's_sign": {"agree": 8, "disagree": 0}, "on_each_pair's_order": {"agree": 18, "disagree": 3, "too_close_to_tell": 7}}, "HSE06-D3(BJ) against r²SCAN+rVV10": {"on_each_member's_sign": {"agree": 8, "disagree": 0}, "on_each_pair's_order": {"agree": 24, "disagree": 0, "too_close_to_tell": 4}, "mean_difference": 0.025, "mean_absolute_difference_as_percent_of_the_mean_size": 7.8, "mean_absolute_difference_in_changes_between_members_as_percent_of_their_mean_size": 10.9}, "rev-vdW-DF2 against r²SCAN+rVV10": {"on_each_member's_sign": {"agree": 8, "disagree": 0}, "on_each_pair's_order": {"agree": 23, "disagree": 0, "too_close_to_tell": 5}, "mean_difference": 0.0337, "mean_absolute_difference_as_percent_of_the_mean_size": 15.3, "mean_absolute_difference_in_changes_between_members_as_percent_of_their_mean_size": 25.0}, "RPBE against r²SCAN+rVV10": {"on_each_member's_sign": {"agree": 8, "disagree": 0}, "on_each_pair's_order": {"agree": 18, "disagree": 2, "too_close_to_tell": 8}, "mean_difference": 0.0225, "mean_absolute_difference_as_percent_of_the_mean_size": 19.9, "mean_absolute_difference_in_changes_between_members_as_percent_of_their_mean_size": 38.6}}}, {"quantity": "the saddle's energy from the gas, in eV", "methods_and_checks": ["Plane-wave PAW DFT on slabs in the DFT code, with no zero-point terms. A learned potential proposed the structures, r²SCAN+rVV10 converged them, and any other method is a single point on those. This sort of step missed our check against measurements. Against 3 measured activation energies of hydrides' and HCl's sticking on Si(001) and Ge(001), with zero-point terms added and the lowest of our mechanisms for each, r²SCAN+rVV10 was off by 0.33 eV on average (98% of their mean size), and too low in each. On the same structures the error was 0.26 eV (77%) in HSE06-D3(BJ), 0.21 eV (62%) in rev-vdW-DF2, 0.19 eV (57%) in RPBE. An apparent activation energy of sticking is only a rough measure of the saddle's energy from the gas. RPBE has no dispersion term, so can put a state that dispersion binds, as it does a large adsorbed molecule, far too high. The methods' agreement is therefore also counted without it."], "members": [{"member": "AsH₃(g) → AsH₂* + H*", "note": "Its own record lists a doubt.", "r²SCAN+rVV10": -0.39, "HSE06-D3(BJ)": -0.52, "rev-vdW-DF2": -0.27, "RPBE": 0.12}, {"member": "BH₃(g) → BH₂* + H*", "note": "Its own record lists a doubt. In its lowest product a fragment is also bonded to a further atom of the surface, and other members may have missed such a form.", "r²SCAN+rVV10": -2.16, "HSE06-D3(BJ)": -2.12, "rev-vdW-DF2": -1.93, "RPBE": -1.62}, {"member": "GeH₄(g) → GeH₃* + H*", "r²SCAN+rVV10": -0.08, "HSE06-D3(BJ)": -0.18, "rev-vdW-DF2": -0.01, "RPBE": 0.34}, {"member": "PH₃(g) → PH₂* + H*", "note": "Its own record lists a doubt.", "r²SCAN+rVV10": -0.55, "HSE06-D3(BJ)": -0.61, "rev-vdW-DF2": -0.42, "RPBE": -0.04}, {"member": "SiH₂Cl₂(g) → SiHCl₂* + H*", "note": "Its own record lists a doubt.", "r²SCAN+rVV10": -0.21, "HSE06-D3(BJ)": -0.37, "rev-vdW-DF2": -0.13, "RPBE": 0.39}, {"member": "SiH₃CH₃(g) → SiH₂CH₃* + H*", "r²SCAN+rVV10": -0.29, "HSE06-D3(BJ)": -0.39, "rev-vdW-DF2": -0.17, "RPBE": 0.29}, {"member": "SiH₄(g) → SiH₃* + H*", "r²SCAN+rVV10": -0.13, "HSE06-D3(BJ)": -0.22, "rev-vdW-DF2": -0.02, "RPBE": 0.32}, {"member": "Si₂H₆(g) → Si₂H₅* + H*", "r²SCAN+rVV10": -0.41, "HSE06-D3(BJ)": -0.58, "rev-vdW-DF2": -0.31, "RPBE": 0.32}], "agreement": {"margin": 0.03, "all methods but RPBE": {"on_each_member's_sign": {"agree": 6, "disagree": 0, "too_close_to_tell": 2}, "on_each_pair's_order": {"agree": 24, "disagree": 0, "too_close_to_tell": 4}}, "all methods": {"on_each_member's_sign": {"agree": 2, "disagree": 6}, "on_each_pair's_order": {"agree": 18, "disagree": 3, "too_close_to_tell": 7}}, "HSE06-D3(BJ) against r²SCAN+rVV10": {"on_each_member's_sign": {"agree": 8, "disagree": 0}, "on_each_pair's_order": {"agree": 25, "disagree": 0, "too_close_to_tell": 3}, "mean_difference": -0.0962, "mean_absolute_difference_as_percent_of_the_mean_size": 20.1, "mean_absolute_difference_in_changes_between_members_as_percent_of_their_mean_size": 12.0}, "rev-vdW-DF2 against r²SCAN+rVV10": {"on_each_member's_sign": {"agree": 6, "disagree": 0, "too_close_to_tell": 2}, "on_each_pair's_order": {"agree": 26, "disagree": 0, "too_close_to_tell": 2}, "mean_difference": 0.12, "mean_absolute_difference_as_percent_of_the_mean_size": 22.7, "mean_absolute_difference_in_changes_between_members_as_percent_of_their_mean_size": 8.3}, "RPBE against r²SCAN+rVV10": {"on_each_member's_sign": {"agree": 2, "disagree": 6}, "on_each_pair's_order": {"agree": 20, "disagree": 2, "too_close_to_tell": 6}, "mean_difference": 0.542, "mean_absolute_difference_as_percent_of_the_mean_size": 102.8, "mean_absolute_difference_in_changes_between_members_as_percent_of_their_mean_size": 18.2}}}, {"quantity": "the adsorption energy, in eV", "methods_and_checks": ["Plane-wave PAW DFT on slabs in the DFT code, with no zero-point terms. A learned potential proposed the structures, r²SCAN+rVV10 converged them, and any other method is a single point on those. This sort of step missed our check against measurements. Against 3 measured activation energies of hydrides' and HCl's sticking on Si(001) and Ge(001), with zero-point terms added and the lowest of our mechanisms for each, r²SCAN+rVV10 was off by 0.33 eV on average (98% of their mean size), and too low in each. On the same structures the error was 0.26 eV (77%) in HSE06-D3(BJ), 0.21 eV (62%) in rev-vdW-DF2, 0.19 eV (57%) in RPBE. An apparent activation energy of sticking is only a rough measure of the saddle's energy from the gas. RPBE has no dispersion term, so can put a state that dispersion binds, as it does a large adsorbed molecule, far too high. The methods' agreement is therefore also counted without it."], "members": [{"member": "AsH₃(g) → AsH₂* + H*", "note": "Its own record lists a doubt.", "r²SCAN+rVV10": -1.03, "HSE06-D3(BJ)": -1.21, "rev-vdW-DF2": -0.87, "RPBE": -0.46}, {"member": "BH₃(g) → BH₂* + H*", "note": "Its own record lists a doubt. In its lowest product a fragment is also bonded to a further atom of the surface, and other members may have missed such a form.", "r²SCAN+rVV10": -2.22, "HSE06-D3(BJ)": -2.18, "rev-vdW-DF2": -1.98, "RPBE": -1.68}, {"member": "GeH₄(g) → GeH₃* + H*", "r²SCAN+rVV10": -0.4, "HSE06-D3(BJ)": -0.49, "rev-vdW-DF2": -0.36, "RPBE": -0.01}, {"member": "PH₃(g) → PH₂* + H*", "note": "Its own record lists a doubt.", "r²SCAN+rVV10": -1.31, "HSE06-D3(BJ)": -1.44, "rev-vdW-DF2": -1.15, "RPBE": -0.73}, {"member": "SiH₂Cl₂(g) → SiHCl₂* + H*", "note": "Its own record lists a doubt.", "r²SCAN+rVV10": -0.46, "HSE06-D3(BJ)": -0.64, "rev-vdW-DF2": -0.47, "RPBE": 0.21}, {"member": "SiH₃CH₃(g) → SiH₂CH₃* + H*", "r²SCAN+rVV10": -0.62, "HSE06-D3(BJ)": -0.74, "rev-vdW-DF2": -0.56, "RPBE": 0.06}, {"member": "SiH₄(g) → SiH₃* + H*", "r²SCAN+rVV10": -0.36, "HSE06-D3(BJ)": -0.45, "rev-vdW-DF2": -0.31, "RPBE": 0.04}, {"member": "Si₂H₆(g) → Si₂H₅* + H*", "r²SCAN+rVV10": -0.65, "HSE06-D3(BJ)": -0.84, "rev-vdW-DF2": -0.62, "RPBE": 0.12}], "agreement": {"margin": 0.03, "all methods but RPBE": {"on_each_member's_sign": {"agree": 8, "disagree": 0}, "on_each_pair's_order": {"agree": 27, "disagree": 0, "too_close_to_tell": 1}}, "all methods": {"on_each_member's_sign": {"agree": 3, "disagree": 4, "too_close_to_tell": 1}, "on_each_pair's_order": {"agree": 21, "disagree": 6, "too_close_to_tell": 1}}, "HSE06-D3(BJ) against r²SCAN+rVV10": {"on_each_member's_sign": {"agree": 8, "disagree": 0}, "on_each_pair's_order": {"agree": 27, "disagree": 0, "too_close_to_tell": 1}, "mean_difference": -0.117, "mean_absolute_difference_as_percent_of_the_mean_size": 14.5, "mean_absolute_difference_in_changes_between_members_as_percent_of_their_mean_size": 12.1}, "rev-vdW-DF2 against r²SCAN+rVV10": {"on_each_member's_sign": {"agree": 8, "disagree": 0}, "on_each_pair's_order": {"agree": 27, "disagree": 0, "too_close_to_tell": 1}, "mean_difference": 0.0913, "mean_absolute_difference_as_percent_of_the_mean_size": 10.6, "mean_absolute_difference_in_changes_between_members_as_percent_of_their_mean_size": 14.3}, "RPBE against r²SCAN+rVV10": {"on_each_member's_sign": {"agree": 3, "disagree": 4, "too_close_to_tell": 1}, "on_each_pair's_order": {"agree": 21, "disagree": 5, "too_close_to_tell": 2}, "mean_difference": 0.575, "mean_absolute_difference_as_percent_of_the_mean_size": 65.2, "mean_absolute_difference_in_changes_between_members_as_percent_of_their_mean_size": 23.1}}}, {"quantity": "the reaction energy, in eV", "methods_and_checks": ["Plane-wave PAW DFT on slabs in the DFT code, with no zero-point terms. A learned potential proposed the structures, r²SCAN+rVV10 converged them, and any other method is a single point on those. This sort of step missed our check against measurements. Against 3 measured activation energies of hydrides' and HCl's sticking on Si(001) and Ge(001), with zero-point terms added and the lowest of our mechanisms for each, r²SCAN+rVV10 was off by 0.33 eV on average (98% of their mean size), and too low in each. On the same structures the error was 0.26 eV (77%) in HSE06-D3(BJ), 0.21 eV (62%) in rev-vdW-DF2, 0.19 eV (57%) in RPBE. An apparent activation energy of sticking is only a rough measure of the saddle's energy from the gas. RPBE has no dispersion term, so can put a state that dispersion binds, as it does a large adsorbed molecule, far too high. The methods' agreement is therefore also counted without it."], "members": [{"member": "AsH₃(g) → AsH₂* + H*", "note": "Its own record lists a doubt.", "r²SCAN+rVV10": -2.57, "HSE06-D3(BJ)": -2.66, "rev-vdW-DF2": -2.33, "RPBE": -1.94}, {"member": "BH₃(g) → BH₂* + H*", "note": "Its own record lists a doubt. In its lowest product a fragment is also bonded to a further atom of the surface, and other members may have missed such a form.", "r²SCAN+rVV10": -2.47, "HSE06-D3(BJ)": -2.36, "rev-vdW-DF2": -2.24, "RPBE": -1.86}, {"member": "GeH₄(g) → GeH₃* + H*", "r²SCAN+rVV10": -2.45, "HSE06-D3(BJ)": -2.53, "rev-vdW-DF2": -2.22, "RPBE": -1.86}, {"member": "PH₃(g) → PH₂* + H*", "note": "Its own record lists a doubt.", "r²SCAN+rVV10": -2.43, "HSE06-D3(BJ)": -2.48, "rev-vdW-DF2": -2.19, "RPBE": -1.82}, {"member": "SiH₂Cl₂(g) → SiHCl₂* + H*", "note": "Its own record lists a doubt.", "r²SCAN+rVV10": -2.53, "HSE06-D3(BJ)": -2.68, "rev-vdW-DF2": -2.33, "RPBE": -1.67}, {"member": "SiH₃CH₃(g) → SiH₂CH₃* + H*", "r²SCAN+rVV10": -2.39, "HSE06-D3(BJ)": -2.48, "rev-vdW-DF2": -2.17, "RPBE": -1.75}, {"member": "SiH₄(g) → SiH₃* + H*", "r²SCAN+rVV10": -2.32, "HSE06-D3(BJ)": -2.39, "rev-vdW-DF2": -2.09, "RPBE": -1.75}, {"member": "Si₂H₆(g) → Si₂H₅* + H*", "r²SCAN+rVV10": -2.61, "HSE06-D3(BJ)": -2.77, "rev-vdW-DF2": -2.37, "RPBE": -1.68}], "agreement": {"margin": 0.03, "all methods but RPBE": {"on_each_member's_sign": {"agree": 8, "disagree": 0}, "on_each_pair's_order": {"agree": 21, "disagree": 2, "too_close_to_tell": 5}}, "all methods": {"on_each_member's_sign": {"agree": 8, "disagree": 0}, "on_each_pair's_order": {"agree": 8, "disagree": 13, "too_close_to_tell": 7}}, "HSE06-D3(BJ) against r²SCAN+rVV10": {"on_each_member's_sign": {"agree": 8, "disagree": 0}, "on_each_pair's_order": {"agree": 21, "disagree": 2, "too_close_to_tell": 5}, "mean_difference": -0.0725, "mean_absolute_difference_as_percent_of_the_mean_size": 4.0, "mean_absolute_difference_in_changes_between_members_as_percent_of_their_mean_size": 75.7}, "rev-vdW-DF2 against r²SCAN+rVV10": {"on_each_member's_sign": {"agree": 8, "disagree": 0}, "on_each_pair's_order": {"agree": 24, "disagree": 0, "too_close_to_tell": 4}, "mean_difference": 0.229, "mean_absolute_difference_as_percent_of_the_mean_size": 9.3, "mean_absolute_difference_in_changes_between_members_as_percent_of_their_mean_size": 12.6}, "RPBE against r²SCAN+rVV10": {"on_each_member's_sign": {"agree": 8, "disagree": 0}, "on_each_pair's_order": {"agree": 13, "disagree": 11, "too_close_to_tell": 4}, "mean_difference": 0.68, "mean_absolute_difference_as_percent_of_the_mean_size": 27.5, "mean_absolute_difference_in_changes_between_members_as_percent_of_their_mean_size": 122.5}}}]}